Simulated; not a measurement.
{"formula": "NiBi", "space_group": "Cmcm", "property": "surface energy and work function", "of": {"face": "(0 0 1)", "termination": "NiBi, with NiBi at 2.01 Å beneath it as cut"}, "method": {"name": "r²SCAN on a slab", "program": "dft", "known_error": "In our r²SCAN tests, work functions were 0.2 eV too low on average and up to 0.7 (37 faces of 16 crystals), and five elements' mean surface energies within 21% of measurement; compounds' are untested."}, "notes": ["The slab has no spin, so any moment that Ni would take up at the face is left out.", "The surface stress is rough: in our test on one face of a metal, it went from 0.8 to 1.9 N/m with the mesh and the thickness.", "The cut breaks 21.5 Ni–Bi (2.81 Å) and 5.4 Ni–Ni (2.52 Å) bonds per nm², for the two new faces together.", "The slab is bare and stoichiometric. A learned potential (PET-OMat) chose its cut and starting positions, from which r²SCAN relaxed it. A reconstruction may have been missed, and no other thickness was tried.", "The values leave out spin–orbit coupling."], "caution": "The crystal's structure or ground state is in some doubt; see the notes after the results.", "structure": {"cell": {"a": 3.721, "b": 10, "c": 4.016}, "sites": [["Ni", "4c", 0, 0.0758, 0.25], ["Bi", "4c", 0, 0.3611, 0.25]], "relaxed_in": "r²SCAN", "starting_structure": "a calculated one from the Materials Cloud three-dimensional crystals database, as copied in the data set Massive Atomic Diversity", "slab": {"atoms": 16, "thickness_A": 16.1, "surface_cell": {"a": 3.72, "b": 5.34, "gamma": 110.4}}}, "values": {"surface_energy_J_per_m2": 0.78, "work_function_eV": 4.26, "tensile_surface_stress_averaged_over_directions_N_per_m": 1.7, "outer_atoms_move_out_from_slab_middle_A": {"Ni": -0.29, "Bi": 0.04}}, "ground_state": {"method": "r²SCAN", "program": "dft", "energy_above_hull_meV_per_atom": 139, "magnetic_order": "none"}, "notes_on_the_results": {"notes": ["Another cut of this face gives 0.88 J/m².", "The remaining notes are on the crystal's structure and ground state.", "Another structure of this formula, one from the Materials Project in space group P6_3/mmc, lies 115 meV per atom below the crystal."]}, "run_times": {"this_property": ["The learned potential PET-OMat, first guess at the structure, which DFT may not use (4 atoms): 8 s on 4 vCPUs (Intel Xeon).", "The learned potential PET-OMat, screening and relaxations of candidate slabs, 3 runs (at most 112 atoms): from 26 s (1 face) to 2.1 min (13 faces) on 16 vCPUs, summing to 3.0 min.", "r²SCAN relaxation in a fixed cell, 4 runs (cell with vacuum): from 14 s (12 atoms, 90 k-points, 4 steps) to 99 s (32 atoms, 35 k-points, 5 steps) on 16 vCPUs (Intel Xeon), summing to 3.0 min.", "r²SCAN single point, 5 runs: from 11 s (12 atoms, 210 k-points, cell with vacuum) to 3.8 min (32 atoms, 88 k-points, cell with vacuum) on 16 vCPUs (Intel Xeon), summing to 5.3 min.", "r²SCAN single point, 3 runs (4 atoms): from 37 s (2,730 k-points) to 43 s (3,825 k-points) on 4 vCPUs (Intel Xeon), summing to 2.0 min.", "Together these used 3.2 vCPU-hours.", "These runs were for 4 cuts of its faces together."]}}